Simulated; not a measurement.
{"formula": "PdSn", "space_group": "P6_3/mmc", "property": "Bader charges", "method": {"name": "r²SCAN, with Bader's analysis of the density", "program": "our DFT code", "known_error": "In our tests on over 100 crystals, our DFT code's and VASP's mean charges of an element differed by 0.01 e in the median, and by about 0.3 e at most, in perchlorates, where our DFT code's match a calculation with all the electrons."}, "notes": ["A Bader charge is not an oxidation state: in a salt it's usually smaller, and in an alloy it also counts how the atoms share the space.", "Our own script averages the atoms' charges, and gives any maximum of the density on a bond between two like atoms of a non-metal or metalloid to those atoms.", "Electrons between the atoms, as in an electride, count as an atom's unless the density has a maximum there.", "The values leave out spin–orbit coupling."], "values": {"mean_charges_e": {"Pd": -0.63, "Sn": 0.63}, "mean_basin_volumes_Å3": {"Pd": 19.7, "Sn": 20.5}}, "structure": {"cell": {"a": 4.092, "c": 5.55}, "sites": [["Pd", "2a", 0, 0, 0], ["Sn", "2c", "1/3", "2/3", 0.25]], "relaxed_in": "r²SCAN", "starting_structure": "a calculated one from the Alexandria database"}, "ground_state": {"method": "r²SCAN", "program": "our DFT code", "energy_above_hull_meV_per_atom": 18, "magnetic_order": "none"}, "notes_on_the_results": {"notes": ["The remaining notes are on the crystal's structure and ground state.", "The crystal lies 18 meV per atom above another structure of this formula, a measured one (COD 9008938) in space group Pnma."]}, "run_times": {"this_property": ["Our DFT code, r²SCAN single point with Bader charges (4 atoms, 3,072 k-points): 19 s on 4 vCPUs (AMD EPYC)."]}}